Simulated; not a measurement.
{"material": "amorphous Ge₁₀Te₉₀", "nominal_atomic_percent": {"Ge": 10.0, "Te": 90.0}, "how_its_cells_were_made": "A learned potential (a NEP) cooled 6 melts of about 100 atoms (starting temperature 1200 K) at 0.7 K/ps, under 0.3 GPa, and another, PET-MAD, annealed them. VASP, in r²SCAN+rVV10 without spin, then relaxed each glass's atoms and volume at 0 K. The melts were cooled under a load, which was chosen to bring six trial glasses near their measured densities. So fast a quench leaves more disorder than a real glass has, and the composition may really crystallise or unmix.", "cell": "Number 4 of 6. One cell's values scatter about the glass's.", "atoms_in_the_cell": {"Ge": 10, "Te": 90}, "structure": {"method": "A learned potential's quench, last relaxed in r²SCAN+rVV10 by our DFT code.", "cubic_cell_side_angstrom": 15.375, "positions_angstrom": {"Ge": [[13.69, 10.51, 13.53], [3.9, 11.36, 15.16], [1.8, 10.09, 11.23], [11.6, 7.48, 14.53], [15.02, 13.85, 15.02], [14.57, 5.82, 9.26], [9.66, 14.71, 8.27], [4.48, 8.0, 13.17], [5.32, 9.25, 2.83], [7.07, 2.29, 9.3]], "Te": [[1.26, 7.19, 11.66], [14.12, 7.97, 13.99], [7.17, 0.64, 11.38], [3.23, 13.75, 6.62], [10.17, 2.5, 2.26], [6.86, 3.2, 4.55], [6.91, 3.51, 12.78], [4.48, 5.13, 6.39], [2.74, 9.76, 3.14], [4.55, 0.66, 3.4], [0.19, 1.71, 2.23], [2.81, 6.08, 3.59], [8.19, 0.26, 14.75], [0.2, 1.35, 8.27], [13.35, 3.87, 7.5], [11.28, 10.71, 12.69], [1.07, 4.73, 13.13], [5.84, 7.47, 7.23], [12.46, 14.98, 8.67], [8.48, 11.64, 3.32], [5.2, 13.32, 4.32], [4.04, 0.25, 10.41], [9.6, 0.25, 3.92], [11.08, 7.7, 5.13], [9.51, 13.33, 13.88], [7.23, 10.12, 8.72], [14.81, 11.47, 11.39], [4.47, 5.84, 14.72], [7.88, 13.69, 9.93], [10.21, 1.84, 12.78], [0.49, 2.89, 10.8], [11.29, 14.2, 11.21], [0.91, 1.48, 13.58], [10.01, 10.21, 8.37], [8.35, 5.59, 4.5], [4.08, 4.0, 12.67], [0.75, 7.71, 6.76], [11.23, 6.22, 1.47], [0.29, 4.76, 5.39], [2.13, 5.51, 7.95], [8.96, 1.77, 7.54], [5.35, 6.67, 2.48], [6.99, 9.8, 4.79], [10.66, 3.82, 14.68], [9.22, 13.16, 6.18], [1.36, 10.19, 8.23], [11.04, 4.84, 5.89], [3.84, 11.04, 7.46], [10.68, 5.88, 12.61], [4.73, 1.57, 14.81], [14.0, 12.85, 7.88], [7.81, 4.55, 10.38], [7.18, 8.07, 10.63], [2.75, 1.37, 5.52], [11.1, 13.06, 0.78], [14.83, 11.37, 0.36], [5.86, 14.66, 0.8], [12.46, 11.55, 5.51], [0.08, 14.28, 12.42], [1.75, 15.17, 0.49], [6.87, 9.11, 13.18], [15.0, 4.88, 0.81], [12.79, 0.59, 12.68], [1.04, 7.12, 1.64], [13.23, 7.97, 3.39], [2.72, 12.28, 1.97], [8.73, 7.3, 1.29], [13.19, 13.5, 3.2], [4.48, 2.43, 8.7], [7.44, 3.12, 1.84], [3.81, 11.9, 10.97], [8.46, 6.23, 7.2], [0.51, 0.08, 4.43], [13.19, 8.07, 8.76], [4.27, 13.26, 13.42], [10.88, 10.19, 3.27], [3.94, 7.38, 10.68], [6.45, 13.68, 6.81], [10.03, 9.52, 14.97], [10.6, 7.81, 9.81], [2.44, 9.48, 14.09], [13.35, 4.38, 11.37], [1.67, 14.5, 9.19], [12.2, 0.23, 4.72], [13.88, 4.01, 3.32], [14.7, 9.94, 4.96], [4.07, 3.19, 1.55], [11.5, 3.18, 9.61], [12.93, 15.19, 0.72], [6.22, 10.62, 0.77]]}}, "density": {"method": "The volume that VASP's r²SCAN+rVV10 gave after the learned potential's quench.", "known_error": "It was about 4% under the measured density in 32 chalcogenide glasses and films.", "g_per_cm3": 5.58}, "thermal_conductivity": {"method": "Calculated by the harmonic theory of Allen and Feldman, in r²SCAN+rVV10 without spin, by our plane-wave PAW DFT code. That relaxed the cell's atoms again at its volume, to 0.003 eV/Å, and found its force constants by perturbation theory, at 300 eV and Γ. They were interpolated to 4×4×4 wavevectors. The long-ranged forces of the Born charges are left out in this cell, and the levels there are smeared by 0.05 eV. A mode's diffusivity sums its couplings to the others by the heat flux, and we gave that sum's delta function a Gaussian's standard deviation of 0.26 meV, which is four spacings of the lower half of the modes. The modes have Bose–Einstein statistics, and the structure is frozen at every temperature. Anharmonicity, the long free paths of sound waves, any electrons' heat and a film's interfaces are left out.", "known_error": "It usually reads low, and it failed its check on changes. For about 35 chalcogenide glasses and films at room temperature, it gave a median of about 0.75 of the measured value, and 0.6 to 1.15 for eight in ten. Most bulk selenides read about 0.7, as did Ge₂Sb₂Te₅, the best-measured film, while one laboratory's films and two Te-rich glasses mostly read high. It followed the changes among bulk Ge–Ga–Se glasses, but among like tellurides it did worse than assuming none. Other temperatures are unchecked, and many such glasses soften or crystallise below 600 K.", "at_300_k_w_per_m_k": 0.13, "along_x_y_and_z_at_300_k_w_per_m_k": [0.129, 0.125, 0.136], "by_temperature_w_per_m_k": {"100 K": 0.124, "150 K": 0.128, "200 K": 0.129, "250 K": 0.13, "300 K": 0.13, "400 K": 0.13, "500 K": 0.131, "600 K": 0.131}, "notes_on_the_results": {"cautions": ["Its response to a field was very uneven, or off by over 10% by the program's estimate, so it was run again without the field."]}}, "run_times": ["r²SCAN+rVV10 relaxation, perturbation theory with a field and Allen–Feldman sums in our DFT code (100 atoms): 3,767 s on 16 vCPUs (AMD EPYC).", "r²SCAN+rVV10 relaxation, perturbation theory and Allen–Feldman sums in our DFT code (100 atoms): 3,404 s on 16 vCPUs (AMD EPYC)."]}